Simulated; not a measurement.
{"series": "On the (111) face of a fluorite difluoride, Si(CH₃)₄ hands one CH₃ to a metal atom, and leaves with one of the surface's halogen atoms", "what_changes": "the compound", "about": "These values are gathered from the members' own records, and the series may have further members that aren't given here. A pair of members is compared in the methods that have both. The methods disagree on it if two put it in opposite orders, each by more than any stated margin, and it's otherwise too close to tell if one is within that margin. Signs are counted likewise. A percentage is null where the mean size is within the margin. Agreement between methods doesn't show that they're right.", "quantities": [{"quantity": "the barrier from the lowest earlier minimum on the surface to the saddle, in eV", "methods_and_checks": ["A model of a step in thermal atomic layer etching. Materials and reagents are varied systematically, so this pair needn't be a known or workable etch. A star marks what is bound to the surface. Each gas is the one written molecule, though some would condense or form dimers, as those of Al and Ga do strongly. Plane-wave PAW DFT on slabs in the DFT code, with no zero-point terms. A learned potential proposed the structures, r²SCAN+rVV10 converged them, and any other method is a single point on those. This sort missed our check against the temperatures at which chlorosilanes begin to exchange Cl for F on fluoride powders, which tests only an order. Over 14 cases, the path's highest point over the free reagent in r²SCAN+rVV10 put 16 of 22 like pairs (73%) in the measured order, where the mark was 75% and chance gives 50%. No other reagent or sort of surface was tested. Si(CH₃)₄, which doesn't react, lay above SiCl₄ on 5 of the 5 fluorides that have both values, where the mark was 5 of 6. No single step's measured barrier was found. RPBE has no dispersion term, so can put a state that dispersion binds, as it does a large adsorbed molecule, far too high. The methods' agreement is therefore also counted without it. A search with twice the effort and another seed led DFT to a highest saddle or a product over 0.1 eV lower in 8 of 28 repeated cases (by up to 1.19 eV), and to another sort of outcome in 3. On bare oxides alone, it found a lower one in 4 of 7. "], "members": [{"member": "CaF₂", "note": "F* + Si(CH₃)₄ → CH₃* + SiF(CH₃)₃. Si goes to a bridging F of the same Ca atom. Its own record lists a doubt.", "r²SCAN+rVV10": 2.52, "HSE06-D3(BJ)": 2.56, "rev-vdW-DF2": 2.57, "RPBE": 2.84, "ωB97M-V": 2.56}, {"member": "PbF₂", "note": "F* + Si(CH₃)₄ → CH₃* + SiF(CH₃)₃. Si goes to a bridging F of the same Pb atom. With a first anionic ligand this site rebuilds locally, which in three cases gained only 0.1 to 0.2 eV in r²SCAN+rVV10. The other methods probably differ mostly over that, and not over the exchange. The vacancy rebuilds likewise. It's on the prepared surface, which can rebuild to a lower form. Its own record lists a doubt. ", "r²SCAN+rVV10": 1.59, "HSE06-D3(BJ)": 1.9, "rev-vdW-DF2": 2.05, "ωB97M-V": 1.64}, {"member": "SrF₂", "note": "F* + Si(CH₃)₄ → CH₃* + SiF(CH₃)₃. Si goes to a bridging F of the same Sr atom.", "r²SCAN+rVV10": 2.51, "HSE06-D3(BJ)": 2.49, "rev-vdW-DF2": 2.55, "RPBE": 2.96, "ωB97M-V": 2.53}]}, {"quantity": "the largest rise on the whole way from the reactants to the products, any desorption included, in eV", "methods_and_checks": ["A model of a step in thermal atomic layer etching. Materials and reagents are varied systematically, so this pair needn't be a known or workable etch. A star marks what is bound to the surface. Each gas is the one written molecule, though some would condense or form dimers, as those of Al and Ga do strongly. Plane-wave PAW DFT on slabs in the DFT code, with no zero-point terms. A learned potential proposed the structures, r²SCAN+rVV10 converged them, and any other method is a single point on those. This sort missed our check against the temperatures at which chlorosilanes begin to exchange Cl for F on fluoride powders, which tests only an order. Over 14 cases, the path's highest point over the free reagent in r²SCAN+rVV10 put 16 of 22 like pairs (73%) in the measured order, where the mark was 75% and chance gives 50%. No other reagent or sort of surface was tested. Si(CH₃)₄, which doesn't react, lay above SiCl₄ on 5 of the 5 fluorides that have both values, where the mark was 5 of 6. No single step's measured barrier was found. RPBE has no dispersion term, so can put a state that dispersion binds, as it does a large adsorbed molecule, far too high. The methods' agreement is therefore also counted without it. A search with twice the effort and another seed led DFT to a highest saddle or a product over 0.1 eV lower in 8 of 28 repeated cases (by up to 1.19 eV), and to another sort of outcome in 3. On bare oxides alone, it found a lower one in 4 of 7. "], "members": [{"member": "CaF₂", "note": "F* + Si(CH₃)₄ → CH₃* + SiF(CH₃)₃. Si goes to a bridging F of the same Ca atom. Its own record lists a doubt.", "r²SCAN+rVV10": 2.52, "HSE06-D3(BJ)": 2.56, "rev-vdW-DF2": 2.57, "RPBE": 3.07, "ωB97M-V": 2.56}, {"member": "PbF₂", "note": "F* + Si(CH₃)₄ → CH₃* + SiF(CH₃)₃. Si goes to a bridging F of the same Pb atom. With a first anionic ligand this site rebuilds locally, which in three cases gained only 0.1 to 0.2 eV in r²SCAN+rVV10. The other methods probably differ mostly over that, and not over the exchange. The vacancy rebuilds likewise. It's on the prepared surface, which can rebuild to a lower form. Its own record lists a doubt. ", "r²SCAN+rVV10": 1.59, "HSE06-D3(BJ)": 1.9, "rev-vdW-DF2": 2.05, "ωB97M-V": 1.64}, {"member": "SrF₂", "note": "F* + Si(CH₃)₄ → CH₃* + SiF(CH₃)₃. Si goes to a bridging F of the same Sr atom.", "r²SCAN+rVV10": 2.51, "HSE06-D3(BJ)": 2.49, "rev-vdW-DF2": 2.55, "RPBE": 3.14, "ωB97M-V": 2.53}]}, {"quantity": "the saddle's energy from the gas, in eV", "methods_and_checks": ["A model of a step in thermal atomic layer etching. Materials and reagents are varied systematically, so this pair needn't be a known or workable etch. A star marks what is bound to the surface. Each gas is the one written molecule, though some would condense or form dimers, as those of Al and Ga do strongly. Plane-wave PAW DFT on slabs in the DFT code, with no zero-point terms. A learned potential proposed the structures, r²SCAN+rVV10 converged them, and any other method is a single point on those. This sort missed our check against the temperatures at which chlorosilanes begin to exchange Cl for F on fluoride powders, which tests only an order. Over 14 cases, the path's highest point over the free reagent in r²SCAN+rVV10 put 16 of 22 like pairs (73%) in the measured order, where the mark was 75% and chance gives 50%. No other reagent or sort of surface was tested. Si(CH₃)₄, which doesn't react, lay above SiCl₄ on 5 of the 5 fluorides that have both values, where the mark was 5 of 6. No single step's measured barrier was found. RPBE has no dispersion term, so can put a state that dispersion binds, as it does a large adsorbed molecule, far too high. The methods' agreement is therefore also counted without it. A search with twice the effort and another seed led DFT to a highest saddle or a product over 0.1 eV lower in 8 of 28 repeated cases (by up to 1.19 eV), and to another sort of outcome in 3. On bare oxides alone, it found a lower one in 4 of 7. "], "members": [{"member": "CaF₂", "note": "F* + Si(CH₃)₄ → CH₃* + SiF(CH₃)₃. Si goes to a bridging F of the same Ca atom. Its own record lists a doubt.", "r²SCAN+rVV10": 2.17, "HSE06-D3(BJ)": 2.09, "rev-vdW-DF2": 2.3, "RPBE": 3.07, "ωB97M-V": 2.23}, {"member": "PbF₂", "note": "F* + Si(CH₃)₄ → CH₃* + SiF(CH₃)₃. Si goes to a bridging F of the same Pb atom. With a first anionic ligand this site rebuilds locally, which in three cases gained only 0.1 to 0.2 eV in r²SCAN+rVV10. The other methods probably differ mostly over that, and not over the exchange. The vacancy rebuilds likewise. It's on the prepared surface, which can rebuild to a lower form. Its own record lists a doubt. ", "r²SCAN+rVV10": 1.16, "HSE06-D3(BJ)": 1.43, "rev-vdW-DF2": 1.79, "ωB97M-V": 1.21}, {"member": "SrF₂", "note": "F* + Si(CH₃)₄ → CH₃* + SiF(CH₃)₃. Si goes to a bridging F of the same Sr atom.", "r²SCAN+rVV10": 2.14, "HSE06-D3(BJ)": 1.99, "rev-vdW-DF2": 2.26, "RPBE": 3.14, "ωB97M-V": 2.16}]}, {"quantity": "the adsorption energy, in eV", "methods_and_checks": ["A model of a step in thermal atomic layer etching. Materials and reagents are varied systematically, so this pair needn't be a known or workable etch. A star marks what is bound to the surface. Each gas is the one written molecule, though some would condense or form dimers, as those of Al and Ga do strongly. Plane-wave PAW DFT on slabs in the DFT code, with no zero-point terms. A learned potential proposed the structures, r²SCAN+rVV10 converged them, and any other method is a single point on those. This sort missed our check against the temperatures at which chlorosilanes begin to exchange Cl for F on fluoride powders, which tests only an order. Over 14 cases, the path's highest point over the free reagent in r²SCAN+rVV10 put 16 of 22 like pairs (73%) in the measured order, where the mark was 75% and chance gives 50%. No other reagent or sort of surface was tested. Si(CH₃)₄, which doesn't react, lay above SiCl₄ on 5 of the 5 fluorides that have both values, where the mark was 5 of 6. No single step's measured barrier was found. RPBE has no dispersion term, so can put a state that dispersion binds, as it does a large adsorbed molecule, far too high. The methods' agreement is therefore also counted without it. A search with twice the effort and another seed led DFT to a highest saddle or a product over 0.1 eV lower in 8 of 28 repeated cases (by up to 1.19 eV), and to another sort of outcome in 3. On bare oxides alone, it found a lower one in 4 of 7. "], "members": [{"member": "CaF₂", "note": "F* + Si(CH₃)₄ → CH₃* + SiF(CH₃)₃. Its own record lists a doubt.", "r²SCAN+rVV10": -0.35, "HSE06-D3(BJ)": -0.47, "rev-vdW-DF2": -0.27, "RPBE": 0.23, "ωB97M-V": -0.34}, {"member": "PbF₂", "note": "F* + Si(CH₃)₄ → CH₃* + SiF(CH₃)₃. With a first anionic ligand this site rebuilds locally, which in three cases gained only 0.1 to 0.2 eV in r²SCAN+rVV10. The other methods probably differ mostly over that, and not over the exchange. The vacancy rebuilds likewise. It's on the prepared surface, which can rebuild to a lower form. Its own record lists a doubt.", "r²SCAN+rVV10": -0.43, "HSE06-D3(BJ)": -0.47, "rev-vdW-DF2": -0.26, "RPBE": 0.48, "ωB97M-V": -0.43}, {"member": "SrF₂", "note": "F* + Si(CH₃)₄ → CH₃* + SiF(CH₃)₃.", "r²SCAN+rVV10": -0.37, "HSE06-D3(BJ)": -0.5, "rev-vdW-DF2": -0.29, "RPBE": 0.18, "ωB97M-V": -0.37}], "agreement": {"margin": 0.03, "all methods but RPBE": {"on_each_member's_sign": {"agree": 3, "disagree": 0}, "on_each_pair's_order": {"agree": 0, "disagree": 0, "too_close_to_tell": 3}}, "all methods": {"on_each_member's_sign": {"agree": 0, "disagree": 3}, "on_each_pair's_order": {"agree": 0, "disagree": 2, "too_close_to_tell": 1}}, "HSE06-D3(BJ) against r²SCAN+rVV10": {"on_each_member's_sign": {"agree": 3, "disagree": 0}, "on_each_pair's_order": {"agree": 0, "disagree": 0, "too_close_to_tell": 3}, "mean_difference": -0.0967, "mean_absolute_difference_as_percent_of_the_mean_size": 25.2, "mean_absolute_difference_in_changes_between_members_as_percent_of_their_mean_size": 112.5}, "rev-vdW-DF2 against r²SCAN+rVV10": {"on_each_member's_sign": {"agree": 3, "disagree": 0}, "on_each_pair's_order": {"agree": 0, "disagree": 0, "too_close_to_tell": 3}, "mean_difference": 0.11, "mean_absolute_difference_as_percent_of_the_mean_size": 28.7, "mean_absolute_difference_in_changes_between_members_as_percent_of_their_mean_size": 112.5}, "ωB97M-V against r²SCAN+rVV10": {"on_each_member's_sign": {"agree": 3, "disagree": 0}, "on_each_pair's_order": {"agree": 2, "disagree": 0, "too_close_to_tell": 1}, "mean_difference": 0.00333, "mean_absolute_difference_as_percent_of_the_mean_size": 0.9, "mean_absolute_difference_in_changes_between_members_as_percent_of_their_mean_size": 12.5}, "RPBE against r²SCAN+rVV10": {"on_each_member's_sign": {"agree": 0, "disagree": 3}, "on_each_pair's_order": {"agree": 0, "disagree": 2, "too_close_to_tell": 1}, "mean_difference": 0.68, "mean_absolute_difference_as_percent_of_the_mean_size": 177.4, "mean_absolute_difference_in_changes_between_members_as_percent_of_their_mean_size": 450.0}}}, {"quantity": "the reaction energy, in eV", "methods_and_checks": ["A model of a step in thermal atomic layer etching. Materials and reagents are varied systematically, so this pair needn't be a known or workable etch. A star marks what is bound to the surface. Each gas is the one written molecule, though some would condense or form dimers, as those of Al and Ga do strongly. Plane-wave PAW DFT on slabs in the DFT code, with no zero-point terms. A learned potential proposed the structures, r²SCAN+rVV10 converged them, and any other method is a single point on those. This sort missed our check against the temperatures at which chlorosilanes begin to exchange Cl for F on fluoride powders, which tests only an order. Over 14 cases, the path's highest point over the free reagent in r²SCAN+rVV10 put 16 of 22 like pairs (73%) in the measured order, where the mark was 75% and chance gives 50%. No other reagent or sort of surface was tested. Si(CH₃)₄, which doesn't react, lay above SiCl₄ on 5 of the 5 fluorides that have both values, where the mark was 5 of 6. No single step's measured barrier was found. RPBE has no dispersion term, so can put a state that dispersion binds, as it does a large adsorbed molecule, far too high. The methods' agreement is therefore also counted without it. A search with twice the effort and another seed led DFT to a highest saddle or a product over 0.1 eV lower in 8 of 28 repeated cases (by up to 1.19 eV), and to another sort of outcome in 3. On bare oxides alone, it found a lower one in 4 of 7. "], "members": [{"member": "CaF₂", "note": "F* + Si(CH₃)₄ → CH₃* + SiF(CH₃)₃. Its own record lists a doubt.", "r²SCAN+rVV10": 1.51, "HSE06-D3(BJ)": 1.5, "rev-vdW-DF2": 1.55, "RPBE": 1.64, "ωB97M-V": 1.5}, {"member": "PbF₂", "note": "F* + Si(CH₃)₄ → CH₃* + SiF(CH₃)₃. With a first anionic ligand this site rebuilds locally, which in three cases gained only 0.1 to 0.2 eV in r²SCAN+rVV10. The other methods probably differ mostly over that, and not over the exchange. The vacancy rebuilds likewise. It's on the prepared surface, which can rebuild to a lower form. Its own record lists a doubt. ", "r²SCAN+rVV10": 0.62, "HSE06-D3(BJ)": 0.99, "rev-vdW-DF2": 1.39, "RPBE": 2.27, "ωB97M-V": 0.67}, {"member": "SrF₂", "note": "F* + Si(CH₃)₄ → CH₃* + SiF(CH₃)₃.", "r²SCAN+rVV10": 1.51, "HSE06-D3(BJ)": 1.5, "rev-vdW-DF2": 1.56, "RPBE": 1.64, "ωB97M-V": 1.49}], "agreement": {"margin": 0.03, "all methods but RPBE": {"on_each_member's_sign": {"agree": 3, "disagree": 0}, "on_each_pair's_order": {"agree": 2, "disagree": 0, "too_close_to_tell": 1}}, "all methods": {"on_each_member's_sign": {"agree": 3, "disagree": 0}, "on_each_pair's_order": {"agree": 0, "disagree": 2, "too_close_to_tell": 1}}, "HSE06-D3(BJ) against r²SCAN+rVV10": {"on_each_member's_sign": {"agree": 3, "disagree": 0}, "on_each_pair's_order": {"agree": 2, "disagree": 0, "too_close_to_tell": 1}, "mean_difference": 0.117, "mean_absolute_difference_as_percent_of_the_mean_size": 10.7, "mean_absolute_difference_in_changes_between_members_as_percent_of_their_mean_size": 42.7}, "rev-vdW-DF2 against r²SCAN+rVV10": {"on_each_member's_sign": {"agree": 3, "disagree": 0}, "on_each_pair's_order": {"agree": 2, "disagree": 0, "too_close_to_tell": 1}, "mean_difference": 0.287, "mean_absolute_difference_as_percent_of_the_mean_size": 23.6, "mean_absolute_difference_in_changes_between_members_as_percent_of_their_mean_size": 82.0}, "ωB97M-V against r²SCAN+rVV10": {"on_each_member's_sign": {"agree": 3, "disagree": 0}, "on_each_pair's_order": {"agree": 2, "disagree": 0, "too_close_to_tell": 1}, "mean_difference": 0.00667, "mean_absolute_difference_as_percent_of_the_mean_size": 2.2, "mean_absolute_difference_in_changes_between_members_as_percent_of_their_mean_size": 7.9}, "RPBE against r²SCAN+rVV10": {"on_each_member's_sign": {"agree": 3, "disagree": 0}, "on_each_pair's_order": {"agree": 0, "disagree": 2, "too_close_to_tell": 1}, "mean_difference": 0.637, "mean_absolute_difference_as_percent_of_the_mean_size": 52.5, "mean_absolute_difference_in_changes_between_members_as_percent_of_their_mean_size": 170.8}}}]}